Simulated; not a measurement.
{"formula": "C14H8Cl4N2OS", "space_group": "P-1", "property": "effective masses", "method": {"name": "r²SCAN+rVV10 without spin–orbit coupling or phonons, as the bare bands' conductivity masses, averaged over each edge's carriers at 300 K", "program": "The DFT code and BoltzTraP2 26.3.1"}, "notes": ["A carrier's mass is the harmonic mean over directions.", "The distance to the next band is the least at one k-point, among the states within 0.1 eV of the edge.", "A density-of-states mass gives the effective density of states at 300 K, and can lie under the conductivity mass where a band isn't parabolic.", "Values are capped at 50 mₑ. A heavier mass is only rough, and the interpolation's noise can make it far too light.", "Coordinates of k are in the reciprocal axes of the conventional cell.", "The remaining notes are on the crystal's structure and ground state.", "In a crystal of molecules, the gap in r²SCAN+rVV10 was typically 35 to 45% narrower than by G₀W₀ in our tests."], "structure": {"cell": {"a": 6.906, "b": 10.769, "c": 10.792, "alpha": 99.6, "beta": 95.39, "gamma": 106.91}, "sites": [["C", "2i", 0.0081, 0.2537, 0.107], ["C", "2i", 0.0112, 0.0228, 0.3404], ["C", "2i", 0.0233, 0.3862, 0.151], ["C", "2i", 0.0321, 0.8665, 0.5988], ["C", "2i", 0.1202, 0.2363, 0.4828], ["C", "2i", 0.1465, 0.5737, 0.8807], ["C", "2i", 0.1715, 0.8369, 0.9615], ["C", "2i", 0.2082, 0.0134, 0.3644], ["C", "2i", 0.2169, 0.4821, 0.2278], ["C", "2i", 0.3176, 0.2285, 0.5021], ["C", "2i", 0.3275, 0.662, 0.9501], ["C", "2i", 0.3388, 0.7938, 0.9885], ["C", "2i", 0.3466, 0.6042, 0.4505], ["C", "2i", 0.3608, 0.1161, 0.4446], ["H", "2i", 0.0643, 0.4716, 0.3825], ["H", "2i", 0.0863, 0.3231, 0.5295], ["H", "2i", 0.1842, 0.8584, 0.6185], ["H", "2i", 0.1778, 0.9388, 0.9943], ["H", "2i", 0.4555, 0.6269, 0.9726], ["H", "2i", 0.4794, 0.8641, 0.0425], ["H", "2i", 0.4552, 0.3659, 0.6748], ["H", "2i", 0.5132, 0.1087, 0.4623], ["O", "2i", 0.3713, 0.5256, 0.1818], ["N", "2i", 0.202, 0.5142, 0.3546], ["N", "2i", 0.4752, 0.3327, 0.5839], ["S", "2i", 0.2913, 0.6238, 0.599], ["Cl", "2i", 0.1279, 0.4082, 0.8347], ["Cl", "2i", 0.1764, 0.0989, 0.7679], ["Cl", "2i", 0.2196, 0.2025, 0.1384], ["Cl", "2i", 0.2673, 0.8759, 0.2945]], "relaxed_in": "r²SCAN+rVV10", "starting_structure": "a measured one from the Crystallography Open Database"}, "values": {"electron_mass_mₑ": 7.9, "electron_masses_by_direction_mₑ": {"at 9° from the normal to the bc plane": 3.2, "at 9° from b": 20, "at 9° from the normal to the ab plane": "over 50"}, "electron_density_of_states_mass_mₑ": 8.1, "effective_density_of_conduction_states_at_300_K_per_cm3": 5.8e+20, "conduction_bottom_at": "zone-boundary point k = (0, 0, 0.5)", "distance_to_the_next_conduction_band_eV": 0.0, "hole_mass_mₑ": 39, "hole_masses_by_direction_mₑ": {"at 21° from the normal to the bc plane": 16, "at 7° from [1−10]": "over 50", "at 3° from the normal to the ab plane": "over 50"}, "hole_density_of_states_mass_mₑ": 13, "effective_density_of_valence_states_at_300_K_per_cm3": 1.2e+21, "valence_top_at": "zone-boundary point k = (0.5, 0, −0.5)", "distance_to_the_next_valence_band_eV": 0.05}, "ground_state": {"method": "r²SCAN+rVV10", "program": "dft", "energy_above_hull_meV_per_atom": 272, "magnetic_order": "none"}, "notes_on_the_results": {"notes": ["Electrons, whose edge lies at the zone-boundary point k = (0, 0, 0.5): 3.16 mₑ at 9° from the normal to the bc plane, 20.5 at 9° from b and 69 at 9° from the normal to the ab plane, with a harmonic mean of 7.90. Their density-of-states mass, with all bands and valleys, is 8.09 mₑ. At the edge's own wavevector, the next band lies 0.08 eV higher. Among the states within 0.1 eV of the edge, that vertical distance falls to zero.", "Holes, whose edge lies at the zone-boundary point k = (0.5, 0, −0.5): 16.0 mₑ at 21° from the normal to the bc plane, 110 at 7° from [1−10] and 210 at 3° from the normal to the ab plane, with a harmonic mean of 39.2. Their density-of-states mass, with all bands and valleys, is 13.1 mₑ. At the edge's own wavevector, the next band lies 0.22 eV lower. Among the states within 0.1 eV of the edge, that vertical distance falls to about 0.05 eV.", "The remaining notes are on the crystal's structure and ground state.", "Its volume ends 5% smaller than in the measured structure from which it began. The calculation leaves out thermal and zero-point expansion."], "on_the_method": {"known_error": "We have no test on crystals of molecules or on bands as narrow as its electrons' and holes', whose masses depend strongly on the functional, and whose real carriers often hop as small polarons."}}, "run_times": {"this_property": ["r²SCAN+rVV10 single point with band energies, 6 runs (60 atoms, 18 k-points): from 19 s (bands at 1 k-point) to 5.2 min (bands at 320 k-points) on 16 vCPUs, summing to 9.3 min.", "BoltzTraP2, band interpolation and Boltzmann transport (60 atoms, 7 bands, 329 irreducible k-points): 4 s on 4 vCPUs (AMD EPYC).", "Together these used 2.5 vCPU-hours."]}}